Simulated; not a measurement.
{"formula": "Sc3InAl2", "space_group": "P4/mmm", "property": "Bader charges", "method": {"name": "r²SCAN, with Bader's analysis of the density", "program": "our DFT code", "known_error": "In our tests on over 100 crystals, our DFT code's and VASP's mean charges of an element differed by 0.01 e in the median, and by about 0.3 e at most, in perchlorates, where our DFT code's match a calculation with all the electrons."}, "notes": ["A Bader charge is not an oxidation state: in a salt it's usually smaller, and in an alloy it also counts how the atoms share the space.", "Our own script averages the atoms' charges, and gives any maximum of the density on a bond between two like atoms of a non-metal or metalloid to those atoms.", "Electrons between the atoms, as in an electride, count as an atom's unless the density has a maximum there."], "caution": "The crystal's structure or ground state is in some doubt; see the notes after the results.", "values": {"mean_charges_e": {"Sc": 1.25, "In": -1.14, "Al": -1.31}, "mean_basin_volumes_Å3": {"Sc": 13.2, "In": 29.3, "Al": 26.5}}, "structure": {"cell": {"a": 3.093, "c": 12.734}, "sites": [["Sc", "1a", 0, 0, 0], ["Sc", "2g", 0, 0, 0.3205], ["In", "1d", 0.5, 0.5, 0.5], ["Al", "2h", 0.5, 0.5, 0.1616]], "relaxed_in": "r²SCAN", "starting_structure": "a calculated one from the Alexandria database"}, "ground_state": {"method": "r²SCAN", "program": "our DFT code", "energy_above_hull_meV_per_atom": 8, "magnetic_order": "antiferromagnetic", "kind_of_order_is_decided_in_this_method": false}, "notes_on_the_results": {"notes": ["The remaining notes are on the crystal's structure and ground state.", "The magnetic order is undecided, since the lowest states are too close to rank with confidence. DFT often gives a metal weak moments that the real one lacks, so this one's may not be real."]}, "run_times": {"this_property": ["Our DFT code, r²SCAN single point with Bader charges (12 atoms, 392 k-points, spin-polarised): 18 s on 16 vCPUs (AMD EPYC)."]}}